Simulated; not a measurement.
{"title": "Co-reactant's ligand exchange, on α-cristobalite SiO₂(101) with 4.9 single silanols per nm²: first HfCp(NMe₂)₃ binds at O–H and loses NMe₂ as HNMe₂; then H₂O replaces the grafted group's NMe₂ with OH, releasing HNMe₂ (twice); and in this step H₂O replaces the grafted group's Cp with OH, releasing CpH", "sort": "co-reactant's ligand exchange", "process": "Steps of this sort occur in a co-reactant's half-cycle of atomic layer deposition. These molecules and this surface are one of many combinations that were calculated for comparison, and need not be a working process.", "equation": "O–Hf(C₅H₅)(OH)₂* + H₂O → O–Hf(OH)₃* + CpH", "notation": "A star marks what is bound to the surface. The atoms before a grafted atom count the surface's hydrogens that its ligands have taken, and it may be bonded to more. Cp is cyclopentadienyl and NMe₂ is dimethylamido.", "surface": "α-cristobalite SiO₂(101) with 4.9 single silanols per nm², carrying the product of O–H* + HfCp(NMe₂)₃ → O–Hf(C₅H₅)(NMe₂)₂* + HNMe₂, and then of O–Hf(C₅H₅)(NMe₂)₂* + H₂O → O–Hf(C₅H₅)(NMe₂)(OH)* + HNMe₂, and then of O–Hf(C₅H₅)(NMe₂)(OH)* + H₂O → O–Hf(C₅H₅)(OH)₂* + HNMe₂. Its Hf atom is bonded to one O of the face's own", "molecules": ["HfCp(NMe₂)₃, (cyclopentadienyl)tris(dimethylamido)hafnium", "H₂O, water", "CpH, cyclopentadiene"], "series": [{"series": "on α-cristobalite SiO₂(101) with 4.9 single silanols per nm²: first M(C₅H₅)(NMe₂)₃ binds at O–H and loses NMe₂ as HNMe₂; then H₂O replaces the grafted group's NMe₂ with OH, releasing HNMe₂ (twice); and in this step H₂O replaces the grafted group's Cp with OH, releasing CpH", "what_changes": "the central atom M", "here": "Hf"}], "method": {"slab": "The slab was cut from the bulk crystal, with two sheets of tetrahedra. Its lowest layers are held at the bulk's places, and their cut bonds are capped with H. Its top was annealed with the learned potential PET-MAD-S 1.6, and r²SCAN+rVV10 then chose among several forms. The cell has r²SCAN+rVV10's own lattice constants. For this record DFT relaxed all but the 40 held atoms of the slab's 126 (HfSi₃₂C₅H₂₂O₆₆), in a periodic cell of 12.86 by 12.86 Å at 99° (1.63 nm²) that is 27.5 Å high.", "dft": "Plane-wave PAW DFT in our DFT code, with a cutoff of 540 eV (around which the plane waves fade out), the Γ point alone, Gaussian smearing of 0.01 eV and a dipole correction. Each gas is one molecule in a box, at the same cutoff. Structures were converged on r²SCAN+rVV10's own forces, to 0.03 eV/Å unless a doubt says otherwise, by our optimiser, in which a learned potential only chooses the next point. Each energy is then a single point with a search for lower electronic states, magnetic ones included. The values in HSE06-D3(BJ), rev-vdW-DF2, RPBE and ωB97M-V are such single points on r²SCAN+rVV10's structures, and not those methods' own minima or saddles. RPBE has no dispersion term, so can put a state that dispersion binds, as it does a large adsorbed molecule, far too high.", "search": "Paths were searched with the potential PET-MAD (PET-MAD-S 1.6, learned from r²SCAN without spin), with D3(BJ) added. From 2 choices of reacting atoms it relaxed 211 poses with the bonds half made, tried to climb from 23 of them to saddles, and drove the bonds from 20 other starts, and found 21 paths, repeats included. A second learned potential made 145 further searches for saddles and relaxed 200 poses of the adsorbed gas. The path that is given began as the second potential's proposal. 8 of the lowest paths were then tried in DFT. The record gives one that runs downhill from the gas if there is one, and otherwise the lowest, preferring those without side reactions. Each saddle has a negative curvature in DFT, and was followed down on both sides. A lower path, or another reaction altogether, may exist. Any barrier between the gas and the path's start wasn't searched for in DFT.", "zero_point_terms": "They are harmonic, from the vibrations of 14 atoms at and around the reacting bonds, with all the others held. Each is for r²SCAN+rVV10's own states, and needn't suit a method whose value is between others.", "warnings": "The optimiser's points go through the program's interface for dynamics, which can warn of a trajectory's energy whenever the search jumps to an unrelated structure. A real change of electronic state at a given structure shows against its single point, and is then listed as a doubt."}, "known_errors": ["This sort of step missed our check against measurements. Against 4 measured apparent activation energies, of silanes with silica's OH and of water with Al–CH₃, with zero-point terms added, r²SCAN+rVV10 was off by 0.27 eV on average (31% of their mean size), and too low in 2. On the same structures the error was 0.26 eV (30%) in HSE06-D3(BJ), 0.28 eV (33%) in rev-vdW-DF2, 0.48 eV (56%) in RPBE. Of 5 differences over 0.3 eV between those cases, r²SCAN+rVV10 had the right sign in 3, and was off by 0.45 eV (55%) on average. One reference was measured in supercritical CO₂, and one is our slope through two measured rates. No barrier of a metal precursor, or on a nitride, was checked. As a rough test of energies, one molecule's ligand exchanges in r²SCAN+rVV10 released this share of a whole cycle's measured heat, which includes the film's condensation: 72% for Al₂O₃.", "In 97 random steps of this kind, searched with one potential, a second search with twice the tries found a path more than 0.1 eV lower, or one with no barrier, in 16, where barriers averaged 0.9 eV. Three slower ones hadn't ended, and neither search can find a mechanism that wasn't among its routes.", "On our structures, mostly of non-metals, VASP's single points repeated 133 of r²SCAN+rVV10's barriers to 0.008 eV on average (1% of their mean size), and 159 reaction energies to 0.012 eV (1%). A finer k-mesh moved such values by under 0.01 eV on average (under 1%), and by 0.17 eV at most.", "Energies are electronic ones, extrapolated to no smearing, with no zero-point, thermal or entropy terms and no spin–orbit coupling. They hold for this slab and coverage, and the slab's size wasn't varied for this case."], "doubts": ["Some of these results are doubtful; see the notes after them."], "reacting_bonds": {"site_and_mechanism": "at the grafted Hf, with the molecule's hydrogen going straight to the C₅H₅", "bonds_to_form": ["H128–C112", "Hf110–O127"], "bonds_to_break": ["O127–H128"], "bonds_free_to_break_or_stay": ["Hf110–C111", "Hf110–C112", "Hf110–C113", "Hf110–C114", "Hf110–C115"]}, "outcome": "One saddle was found on the path.", "values": [{"quantity": "barrier", "definition": "The energy of the saddle less that of the adsorbed complex. The path itself starts 0.39 eV above the latter, and no barrier between those two was calculated.", "eV": {"r²SCAN+rVV10": 1.25, "HSE06-D3(BJ)": 1.4, "rev-vdW-DF2": 1.24, "RPBE": 1.31, "ωB97M-V": 1.43}, "agreement": "The slab's 4 methods with dispersion span 0.19 eV, or 15% of r²SCAN+rVV10's value.", "zero_point_term_to_add_eV": {"r²SCAN+rVV10": -0.17}}, {"quantity": "saddle's energy from the gas", "definition": "The energy of the saddle less that of the reactants apart. It's negative where the saddle lies below the gas's level.", "eV": {"r²SCAN+rVV10": 0.5, "HSE06-D3(BJ)": 0.66, "rev-vdW-DF2": 0.53, "RPBE": 0.94, "ωB97M-V": 0.75}, "agreement": "The slab's 4 methods with dispersion agree on the sign, and span 0.25 eV, or 50% of r²SCAN+rVV10's value. RPBE, without dispersion, has the same sign as r²SCAN+rVV10.", "zero_point_term_to_add_eV": {"r²SCAN+rVV10": -0.06}}, {"quantity": "reverse barrier", "definition": "The energy of the saddle less that of the path's end.", "eV": {"r²SCAN+rVV10": 0.59, "HSE06-D3(BJ)": 0.66, "rev-vdW-DF2": 0.59, "RPBE": 0.65, "ωB97M-V": 0.82}, "agreement": "The slab's 4 methods with dispersion span 0.23 eV, or 39% of r²SCAN+rVV10's value.", "zero_point_term_to_add_eV": {"r²SCAN+rVV10": -0.1}}, {"quantity": "adsorption energy", "definition": "The energy of the adsorbed complex less that of the reactants apart. It's negative where the gas binds, before it reacts. Only places near the reacting sites were searched.", "eV": {"r²SCAN+rVV10": -0.75, "HSE06-D3(BJ)": -0.74, "rev-vdW-DF2": -0.7, "RPBE": -0.38, "ωB97M-V": -0.68}, "agreement": "The slab's 4 methods with dispersion agree on the sign, and span 0.07 eV, or 9% of r²SCAN+rVV10's value. RPBE, without dispersion, has the same sign as r²SCAN+rVV10.", "zero_point_term_to_add_eV": {"r²SCAN+rVV10": 0.11}}, {"quantity": "reaction energy", "definition": "The energy of the products apart less that of the reactants apart. It's negative where the step releases energy. The surface after was relaxed from this path's end, and may not be in its lowest form.", "eV": {"r²SCAN+rVV10": 0.39, "HSE06-D3(BJ)": 0.43, "rev-vdW-DF2": 0.27, "RPBE": -0.09, "ωB97M-V": 0.42}, "agreement": "The slab's 4 methods with dispersion agree on the sign, and span 0.16 eV, or 41% of r²SCAN+rVV10's value. RPBE, without dispersion, has the opposite sign to r²SCAN+rVV10.", "zero_point_term_to_add_eV": {"r²SCAN+rVV10": -0.02}}, {"quantity": "reaction energy to the lowest product found", "definition": "The same equation's energy, to the lowest product of a separate search over sites and conformers, which a learned potential proposed and DFT relaxed. No path to that product was calculated. This case's series take this value. Its route or site, before it relaxed: at the grafted Hf, with the molecule's hydrogen going straight to the C₅H₅. In it Hf110 is bonded to O121, O98, O124, O127 and O105; O127 is bonded to H129 and Hf110.", "eV": {"r²SCAN+rVV10": 0.23, "HSE06-D3(BJ)": 0.31, "rev-vdW-DF2": 0.15, "RPBE": -0.17, "ωB97M-V": 0.22}, "agreement": "The slab's 4 methods with dispersion agree on the sign, and span 0.16 eV, or 70% of r²SCAN+rVV10's value. RPBE, without dispersion, has the opposite sign to r²SCAN+rVV10."}, {"quantity": "reaction energy before anything leaves", "definition": "The energy of the path's end less that of the reactants apart.", "eV": {"r²SCAN+rVV10": -0.09, "HSE06-D3(BJ)": 0.0, "rev-vdW-DF2": -0.06, "RPBE": 0.29, "ωB97M-V": -0.06}, "agreement": "The slab's 4 methods with dispersion span 0.09 eV. RPBE, without dispersion, has the opposite sign to r²SCAN+rVV10.", "zero_point_term_to_add_eV": {"r²SCAN+rVV10": 0.03}}, {"quantity": "desorption energy of what leaves", "definition": "The energy of the products apart less that of the path's end. It includes the surface's relaxation afterwards, and no barrier to it was searched for.", "eV": {"r²SCAN+rVV10": 0.48, "HSE06-D3(BJ)": 0.44, "rev-vdW-DF2": 0.33, "RPBE": -0.38, "ωB97M-V": 0.49}, "agreement": "The slab's 4 methods with dispersion agree on the sign, and span 0.16 eV, or 33% of r²SCAN+rVV10's value. RPBE, without dispersion, has the opposite sign to r²SCAN+rVV10.", "zero_point_term_to_add_eV": {"r²SCAN+rVV10": -0.06}}], "rate_constants": {"about": "log₁₀ of rates in s⁻¹ over one saddle at one site, by harmonic transition-state theory. Each takes its method's energies, and r²SCAN+rVV10's quantum vibrations of the atoms that the zero-point terms cover, with those under 50 cm⁻¹ raised to that. The spread is that of the methods with dispersion. It isn't the whole error, since tunnelling, other paths, anharmonic motion and the other atoms' entropy are left out. None is given where a barrier is too low for the theory, or from a molecule that the method binds by under 3kT. They haven't been checked against measurements, and aren't rates of growth or etching.", "tables": [{"of": "From the gas over the saddle. It's for a free site and an ideal gas at 1 Torr, and holds while adsorbed molecules mostly desorb again. None is given where they would mostly fill the site.", "rates": [{"celsius": 100, "log10_per_second": {"r²SCAN+rVV10": -3.6, "HSE06-D3(BJ)": -5.7, "rev-vdW-DF2": -4.0, "RPBE": -9.4, "ωB97M-V": -6.9}, "spread_in_decades": 3.3}, {"celsius": 200, "log10_per_second": {"r²SCAN+rVV10": -2.3, "HSE06-D3(BJ)": -4.0, "rev-vdW-DF2": -2.7, "RPBE": -7.0, "ωB97M-V": -5.0}, "spread_in_decades": 2.7}, {"celsius": 300, "log10_per_second": {"r²SCAN+rVV10": -1.5, "HSE06-D3(BJ)": -2.9, "rev-vdW-DF2": -1.8, "RPBE": -5.3, "ωB97M-V": -3.7}, "spread_in_decades": 2.2}, {"celsius": 400, "log10_per_second": {"r²SCAN+rVV10": -0.9, "HSE06-D3(BJ)": -2.1, "rev-vdW-DF2": -1.1, "RPBE": -4.2, "ωB97M-V": -2.8}, "spread_in_decades": 1.9}]}, {"of": "From the adsorbed complex over the saddle. The molecule can desorb instead, so this doesn't rank gases by how readily they react.", "rates": [{"celsius": 100, "log10_per_second": {"r²SCAN+rVV10": -2.0, "HSE06-D3(BJ)": -3.9, "rev-vdW-DF2": -1.8, "RPBE": -2.8, "ωB97M-V": -4.4}, "spread_in_decades": 2.6}, {"celsius": 200, "log10_per_second": {"r²SCAN+rVV10": 1.2, "HSE06-D3(BJ)": -0.4, "rev-vdW-DF2": 1.3, "RPBE": 0.5, "ωB97M-V": -0.7}, "spread_in_decades": 2.0}, {"celsius": 300, "log10_per_second": {"r²SCAN+rVV10": 3.2, "HSE06-D3(BJ)": 1.9, "rev-vdW-DF2": 3.3, "RPBE": 2.7, "ωB97M-V": 1.7}, "spread_in_decades": 1.6}, {"celsius": 400, "log10_per_second": {"r²SCAN+rVV10": 4.7, "HSE06-D3(BJ)": 3.6, "rev-vdW-DF2": 4.8, "RPBE": 4.2, "ωB97M-V": 3.3}, "spread_in_decades": 1.5}]}, {"of": "Backwards from the path's end over the saddle. The molecule can desorb instead, so this doesn't rank gases by how readily they react.", "rates": [{"celsius": 100, "log10_per_second": {"r²SCAN+rVV10": 5.3, "HSE06-D3(BJ)": 4.3, "rev-vdW-DF2": 5.3, "RPBE": null, "ωB97M-V": 2.3}, "spread_in_decades": 3.0}, {"celsius": 200, "log10_per_second": {"r²SCAN+rVV10": 6.7, "HSE06-D3(BJ)": 5.9, "rev-vdW-DF2": 6.7, "RPBE": null, "ωB97M-V": 4.3}, "spread_in_decades": 2.4}, {"celsius": 300, "log10_per_second": {"r²SCAN+rVV10": 7.6, "HSE06-D3(BJ)": 6.9, "rev-vdW-DF2": 7.6, "RPBE": null, "ωB97M-V": 5.6}, "spread_in_decades": 2.0}, {"celsius": 400, "log10_per_second": {"r²SCAN+rVV10": 8.2, "HSE06-D3(BJ)": 7.7, "rev-vdW-DF2": 8.2, "RPBE": null, "ωB97M-V": 6.5}, "spread_in_decades": 1.7}]}]}, "notes": ["Where two minima follow each other on the path, the saddle between them wasn't located. They can differ in conformation or in bonding."], "states": {"about": "All of these are r²SCAN+rVV10's, unless a key names another method. An atom's number is its place in the cell, and a bonded neighbour is any atom within about 1.3 times the sum of the covalent radii, which at a saddle can be a mere contact. Energies count from the surface before the step, with any arriving gas far away. An imaginary wavenumber is from DFT's curvature along a direction that the optimiser's model gave, so its size is a lower limit. Stiff vibrations are the harmonic ones above 1300 cm⁻¹, of the atoms around the reacting bonds alone. A slab's gap and edges are those of the whole thin slab at its k-points, surface states and underside included, so they aren't the material's own. Where a molecule has no bound empty level, its LUMO is a state of its box. The dipole is the whole cell's, and is positive where its positive end is on top.", "in_order": [{"state": "the surface before the step", "is": "a minimum", "lengths_Å": {"Hf110–C111": 2.51, "Hf110–C112": 2.5, "Hf110–C113": 2.51, "Hf110–C114": 2.51, "Hf110–C115": 2.52}, "bonded_neighbours_Å": {"Hf110": "O121 1.94, O98 1.94, O124 1.98, C112 2.50, C113 2.51, C114 2.51, C111 2.51, C115 2.52", "C111": "H116 1.08, C115 1.41, C112 1.42, Hf110 2.51", "C112": "H117 1.08, C113 1.41, C111 1.42, Hf110 2.50", "C113": "H118 1.08, C112 1.41, C114 1.42, Hf110 2.51", "C114": "H119 1.08, C115 1.42, C113 1.42, Hf110 2.51", "C115": "H120 1.08, C111 1.41, C114 1.42, Hf110 2.52"}, "bader_charges_e": {"Hf110": 2.56, "C111": -0.17, "C112": -0.17, "C113": -0.16, "C114": -0.17, "C115": -0.15}, "gap_eV": {"r²SCAN+rVV10": 5.28, "HSE06-D3(BJ)": 6.03}, "band_edges_from_the_vacuum_eV": {"r²SCAN+rVV10": {"highest_filled": -6.57, "lowest_empty": -1.29}, "HSE06-D3(BJ)": {"highest_filled": -7.07, "lowest_empty": -1.05}}, "dipole_e_Å": 0.28}, {"state": "the arriving gas", "is": "a molecule of H₂O", "lengths_Å": {"O127–H128": 0.96}, "stiff_vibrations_per_cm": [1642, 3811, 3913], "bonded_neighbours_Å": {"O127": "H128 0.96, H129 0.96", "H128": "O127 0.96"}, "bader_charges_e": {"O127": -1.13, "H128": 0.57}, "homo_lumo_gap_eV": {"r²SCAN+rVV10": 7.22, "HSE06-D3(BJ)": 7.97}}, {"state": "the adsorbed complex", "is": "a minimum off the path, the lowest that was found with the gas whole, which may lie at another site", "energy_eV": -0.75, "lengths_Å": {"O127–H128": 0.96, "H129–O105": 1.71, "O127–H103": 1.78}, "bonded_neighbours_Å": {"H103": "O100 0.97", "O105": "H125 0.99, Si82 1.63", "O127": "H128 0.96, H129 0.99", "H128": "O127 0.96", "H129": "O127 0.99"}, "bader_charges_e": {"H103": 0.65, "O105": -1.5, "O127": -1.22, "H128": 0.59, "H129": 0.65, "sum over the atoms from the gas": 0.02}, "gap_eV": {"r²SCAN+rVV10": 5.31, "HSE06-D3(BJ)": 6.04}, "dipole_e_Å": 0.55}, {"state": "the path's start", "is": "a minimum", "energy_eV": -0.36, "lengths_Å": {"H128–C112": 2.87, "Hf110–O127": 2.4, "O127–H128": 0.96, "Hf110–C111": 2.52, "Hf110–C112": 2.54, "Hf110–C113": 2.56, "Hf110–C114": 2.54, "Hf110–C115": 2.51}}, {"state": "intermediate 1", "is": "a minimum", "energy_eV": 0.17, "lengths_Å": {"H128–C112": 1.94, "Hf110–O127": 2.24, "O127–H128": 0.99, "Hf110–C111": 3.36, "Hf110–C112": 3.67, "Hf110–C113": 3.19, "Hf110–C114": 2.46, "Hf110–C115": 2.57}}, {"state": "the saddle", "is": "a saddle", "energy_eV": 0.5, "lengths_Å": {"H128–C112": 1.35, "Hf110–O127": 2.08, "O127–H128": 1.31, "Hf110–C111": 3.66, "Hf110–C112": 3.65, "Hf110–C113": 3.11, "Hf110–C114": 2.58, "Hf110–C115": 3.02}, "angles_deg": {"O127–H128–C112": 162, "Hf110–C112–H128": 43, "H128–O127–Hf110": 111, "C111–Hf110–O127": 54, "C112–Hf110–O127": 45, "C113–Hf110–O127": 63, "C114–Hf110–O127": 83, "C115–Hf110–O127": 75}, "imaginary_wavenumber_per_cm": 922, "bonded_neighbours_Å": {"Hf110": "O121 1.94, O98 1.95, O124 1.95, O127 2.08, C114 2.58", "C111": "H116 1.08, C115 1.38, C112 1.44", "C112": "H117 1.08, H128 1.35, C113 1.44, C111 1.44", "C113": "H118 1.08, C114 1.39, C112 1.44", "C114": "H119 1.09, C113 1.39, C115 1.44, Hf110 2.58", "C115": "H120 1.08, C111 1.38, C114 1.44", "O127": "H129 0.96, Hf110 2.08", "H128": "C112 1.35"}, "bader_charges_e": {"Hf110": 2.67, "C111": -0.04, "C112": -0.2, "C113": -0.07, "C114": -0.27, "C115": -0.11, "O127": -1.24, "H128": 0.44}, "gap_eV": {"r²SCAN+rVV10": 4.26, "HSE06-D3(BJ)": 5.06}, "dipole_e_Å": 0.45}, {"state": "the path's end", "is": "a minimum", "energy_eV": -0.09, "lengths_Å": {"H128–C112": 1.1, "Hf110–O127": 1.95, "O127–H128": 2.56, "Hf110–C111": 4.16, "Hf110–C112": 3.93, "Hf110–C113": 3.12, "Hf110–C114": 2.94, "Hf110–C115": 3.65}, "bonded_neighbours_Å": {"Hf110": "O121 1.93, O127 1.95, O98 1.95, O124 1.98", "C111": "H116 1.08, C115 1.35, C112 1.49", "C112": "H128 1.10, H117 1.10, C113 1.49, C111 1.49", "C113": "H118 1.08, C114 1.36, C112 1.49", "C114": "H119 1.08, C113 1.36, C115 1.46", "C115": "H120 1.08, C111 1.35, C114 1.46", "O127": "H129 0.96, Hf110 1.95", "H128": "C112 1.10"}, "bader_charges_e": {"Hf110": 2.68, "C111": -0.04, "C112": 0.02, "C113": -0.08, "C114": -0.14, "C115": -0.06, "O127": -1.27, "H128": 0.07}, "gap_eV": {"r²SCAN+rVV10": 4.01, "HSE06-D3(BJ)": 4.87}, "dipole_e_Å": 0.45}, {"state": "the surface after the step", "is": "a minimum", "lengths_Å": {"Hf110–O127": 1.91}, "stiff_vibrations_per_cm": [3960], "bonded_neighbours_Å": {"Hf110": "O127 1.91, O121 1.93, O98 1.93, O124 1.97", "O127": "H129 0.95, Hf110 1.91"}, "bader_charges_e": {"Hf110": 2.69, "O127": -1.27}, "gap_eV": {"r²SCAN+rVV10": 6.53, "HSE06-D3(BJ)": 7.57}, "band_edges_from_the_vacuum_eV": {"r²SCAN+rVV10": {"highest_filled": -7.95, "lowest_empty": -1.42}, "HSE06-D3(BJ)": {"highest_filled": -8.85, "lowest_empty": -1.28}}, "dipole_e_Å": 0.14}, {"state": "the leaving gas", "is": "a molecule of C₅H₆", "lengths_Å": {"H128–C112": 1.1}, "bonded_neighbours_Å": {"C111": "H116 1.08, C115 1.35, C112 1.50", "C112": "H128 1.10, H117 1.10, C111 1.50, C113 1.50", "C113": "H118 1.08, C114 1.35, C112 1.50", "C114": "H119 1.08, C113 1.35, C115 1.46", "C115": "H120 1.08, C111 1.35, C114 1.46", "H128": "C112 1.10"}, "bader_charges_e": {"C111": -0.05, "C112": 0.02, "C113": -0.05, "C114": -0.04, "C115": -0.04, "H128": 0.03}, "homo_lumo_gap_eV": {"r²SCAN+rVV10": 4.15, "HSE06-D3(BJ)": 5.0}}]}, "structures": {"about": "Positions in Å of the reacting groups and the atoms that hold them, with the vacuum along +z. The slab is periodic in its plane, so two bonded atoms may be printed a cell apart. The minima and saddles are r²SCAN+rVV10's.", "the path's start": "Hf110 1.84 11.31 15.70; C111 0.25 10.45 17.44; C112 0.42 11.82 17.75; C113 -0.14 12.58 16.71; C114 -0.66 11.68 15.75; C115 -0.43 10.36 16.20; H116 0.56 9.61 18.05; H117 0.91 12.22 18.63; H118 -0.11 13.66 16.61; H119 -1.09 11.95 14.80; H120 -0.70 9.46 15.68; O127 3.34 11.11 17.57; H128 3.06 10.93 18.46; H129 3.78 10.30 17.22", "the saddle": "Hf110 1.82 11.25 15.62; C111 -1.51 10.79 17.07; C112 -0.87 11.61 18.07; C113 -0.28 12.72 17.37; C114 -0.41 12.49 16.01; C115 -1.19 11.28 15.82; H116 -2.06 9.88 17.26; H117 -1.12 11.61 19.12; H118 0.26 13.54 17.83; H119 -0.09 13.17 15.22; H120 -1.47 10.85 14.87; O127 1.41 10.45 17.49; H128 0.28 10.92 17.95; H129 1.61 9.55 17.75", "the path's end": "Hf110 1.91 11.12 15.63; C111 -1.95 11.52 17.13; C112 -1.02 12.37 17.93; C113 -0.19 13.05 16.90; C114 -0.60 12.65 15.67; C115 -1.70 11.68 15.82; H116 -2.69 10.86 17.57; H117 -1.55 13.10 18.56; H118 0.57 13.79 17.11; H119 -0.24 13.03 14.73; H120 -2.19 11.18 15.00; O127 1.11 10.28 17.19; H128 -0.41 11.77 18.62; H129 1.03 9.39 17.55"}, "notes_on_the_results": {"doubts": ["Intermediate 1 lies 0.52 eV above the path's start. No path up to it was converged, so a higher saddle may lie there."]}, "run_times": ["search for the lowest product with the learned potential PET-MAD and D3(BJ), 4 runs (129 to 150 atoms): 517 to 647 s each on 16 vCPUs (AMD EPYC, Intel Xeon).", "first guesses at the step's saddles with the learned potential PET-MAD and D3(BJ), 4 runs (129 to 150 atoms): 321 to 822 s each on 16 vCPUs (AMD EPYC, Intel Xeon).", "relaxations with a learned potential, and not DFT, 5 runs (118 to 140 atoms): 18 to 60 s each on one shared H100.", "checks of the proposed structures with the learned potential PET-MAD and D3(BJ), 5 runs (129 to 150 atoms): 58 to 609 s each on 8 vCPUs (AMD EPYC).", "r²SCAN+rVV10 relaxation in our DFT code, with the learned potential PET-MAD choosing the steps, 26 runs (112 to 140 atoms): 32 to 747 s each on 16 vCPUs (AMD EPYC, AMD EPYC 9755, Intel Xeon).", "r²SCAN+rVV10 single point in our DFT code, with a search for lower electronic states, 30 runs (112 to 140 atoms): 43 to 554 s each on 16 vCPUs (AMD EPYC, AMD EPYC 9755, Intel Xeon).", "r²SCAN+rVV10 relaxation of a molecule in our DFT code, with the learned potential PET-MAD choosing the steps (38 atoms): 103 s on 16 vCPUs (AMD EPYC).", "r²SCAN+rVV10 single point of a molecule in our DFT code, with a search for lower electronic states (38 atoms): 48 s on 16 vCPUs (AMD EPYC).", "r²SCAN+rVV10 relaxation of a molecule in our DFT code, with the learned potential PET-MAD choosing the steps, 3 runs (3 to 11 atoms): 12 to 44 s each on 8 vCPUs (AMD EPYC, AMD EPYC 9755).", "r²SCAN+rVV10 single point of a molecule in our DFT code, with a search for lower electronic states, 3 runs (3 to 11 atoms): 15 to 86 s each on 8 vCPUs (AMD EPYC, AMD EPYC 9755).", "search for the step's paths with the learned potential PET-MAD and D3(BJ) (129 atoms): 5,182 s on 16 vCPUs (AMD EPYC).", "searches for saddles and their ends with a learned potential, and not DFT, 3 runs (129 atoms): 7 to 97 s each on one shared H100.", "turning groups about their bonds, with no energies: 3 s on 4 vCPUs (AMD EPYC).", "r²SCAN+rVV10 search for saddles and their ends in our DFT code, with the learned potential PET-MAD choosing the steps, 3 runs (129 atoms): 294 to 1,523 s each on 16 vCPUs (AMD EPYC, Intel Xeon, Intel Xeon 6975P-C).", "rev-vdW-DF2 single point in our DFT code, with a search for lower electronic states, 2 runs (118 to 126 atoms): 61 to 67 s each on 16 vCPUs (AMD EPYC).", "RPBE single point in our DFT code, with a search for lower electronic states, 2 runs (118 to 126 atoms): 46 to 55 s each on 16 vCPUs (AMD EPYC, Intel Xeon).", "HSE06-D3(BJ) single point in our DFT code, with a search for lower electronic states, 2 runs (118 to 126 atoms): 296 to 404 s each on 16 vCPUs (AMD EPYC, AMD EPYC 9755).", "ωB97M-V single point in our DFT code, with a search for lower electronic states, 2 runs (118 to 126 atoms): 825 to 979 s each on 16 vCPUs (AMD EPYC 9755, Intel Xeon).", "rev-vdW-DF2 single point of a molecule in our DFT code, with a search for lower electronic states, 2 runs (3 to 11 atoms): 11 to 41 s each on 8 vCPUs (AMD EPYC, AMD EPYC 9755).", "RPBE single point of a molecule in our DFT code, with a search for lower electronic states, 2 runs (3 to 11 atoms): 6 to 17 s each on 8 vCPUs (AMD EPYC, AMD EPYC 9755).", "HSE06-D3(BJ) single point of a molecule in our DFT code, with a search for lower electronic states, 2 runs (3 to 11 atoms): 12 to 43 s each on 8 vCPUs (AMD EPYC, AMD EPYC 9755).", "ωB97M-V single point of a molecule in our DFT code, with a search for lower electronic states, 2 runs (3 to 11 atoms): 34 to 152 s each on 8 vCPUs (AMD EPYC, AMD EPYC 9755).", "rev-vdW-DF2 single points on 4 structures in our DFT code, with a search for lower electronic states (129 atoms): 247 s on 16 vCPUs (Intel Xeon 6975P-C).", "RPBE single points on 4 structures in our DFT code, with a search for lower electronic states (129 atoms): 229 s on 16 vCPUs (Intel Xeon 6975P-C).", "HSE06-D3(BJ) single points on 4 structures in our DFT code, with a search for lower electronic states (129 atoms): 1,971 s on 16 vCPUs (Intel Xeon).", "a run of our DFT code that needed more memory (129 atoms): 6,473 s on 16 vCPUs (Intel Xeon).", "ωB97M-V single points on 4 structures in our DFT code, with a search for lower electronic states (129 atoms): 3,550 s on 32 vCPUs (AMD EPYC 9755).", "r²SCAN+rVV10 force constants by finite differences in our DFT code, 5 runs (118 to 129 atoms): 219 to 2,050 s each on 16 vCPUs (AMD EPYC, AMD EPYC 9755, Intel Xeon).", "r²SCAN+rVV10 force constants by finite differences in our DFT code, 2 runs (3 to 11 atoms): 35 to 471 s each on 8 vCPUs (AMD EPYC, AMD EPYC 9755)."]}